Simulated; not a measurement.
{"series": "decomposition of an adsorbed fragment, as the crystal changes (reaction: GeH₂* → GeH* + H*; face: (001)-2×1; cover of the other sites: none; strain: that of growth on Si; bridging neighbouring atoms of two dimers in one row (Si and Si))", "what_changes": "the crystal", "about": "These values are gathered from the members' own records, and the series may have further members that aren't given here. A pair of members is compared in the methods that have both. The methods disagree on it if two put it in opposite orders, each by more than any stated margin, and it's otherwise too close to tell if one is within that margin. Signs are counted likewise. A percentage is null where the mean size is within the margin. Agreement between methods doesn't show that they're right.", "quantities": [{"quantity": "the barrier from the lowest earlier minimum on the surface to the saddle, in eV", "methods_and_checks": ["Plane-wave PAW DFT on slabs in the DFT code, with no zero-point terms. A learned potential proposed the structures, r²SCAN+rVV10 converged them, and any other method is a single point on those. This sort of step missed our check against measurements. Against a barrier that we estimated from the measured lifetime of SiH₃ on Si(001) and an assumed prefactor, with zero-point terms added and the lowest of our mechanisms, r²SCAN+rVV10 was 0.34 eV too low (36% of its size). On the same structures the error was 0.34 eV (37%) in HSE06-D3(BJ), 0.53 eV (56%) in rev-vdW-DF2, 0.40 eV (43%) in RPBE. RPBE has no dispersion term, so can put a state that dispersion binds, as it does a large adsorbed molecule, far too high. The methods' agreement is therefore also counted without it."], "members": [{"member": "Si", "note": "Its own record lists a doubt.", "r²SCAN+rVV10": 0.81, "HSE06-D3(BJ)": 0.93, "rev-vdW-DF2": 0.51, "RPBE": 0.57}, {"member": "Si₀.₅Ge₀.₅", "note": "Its own record lists a doubt.", "r²SCAN+rVV10": 0.87, "HSE06-D3(BJ)": 0.94, "rev-vdW-DF2": 0.79, "RPBE": 0.85}], "agreement": {"margin": 0.03, "all methods but RPBE": {"on_each_member's_sign": {"agree": 2, "disagree": 0}, "on_each_pair's_order": {"agree": 0, "disagree": 0, "too_close_to_tell": 1}}, "all methods": {"on_each_member's_sign": {"agree": 2, "disagree": 0}, "on_each_pair's_order": {"agree": 0, "disagree": 0, "too_close_to_tell": 1}}, "HSE06-D3(BJ) against r²SCAN+rVV10": {"on_each_member's_sign": {"agree": 2, "disagree": 0}, "on_each_pair's_order": {"agree": 0, "disagree": 0, "too_close_to_tell": 1}, "mean_difference": 0.095, "mean_absolute_difference_as_percent_of_the_mean_size": 11.3, "mean_absolute_difference_in_changes_between_members_as_percent_of_their_mean_size": 83.3}, "rev-vdW-DF2 against r²SCAN+rVV10": {"on_each_member's_sign": {"agree": 2, "disagree": 0}, "on_each_pair's_order": {"agree": 1, "disagree": 0}, "mean_difference": -0.19, "mean_absolute_difference_as_percent_of_the_mean_size": 22.6, "mean_absolute_difference_in_changes_between_members_as_percent_of_their_mean_size": 366.7}, "RPBE against r²SCAN+rVV10": {"on_each_member's_sign": {"agree": 2, "disagree": 0}, "on_each_pair's_order": {"agree": 1, "disagree": 0}, "mean_difference": -0.13, "mean_absolute_difference_as_percent_of_the_mean_size": 15.5, "mean_absolute_difference_in_changes_between_members_as_percent_of_their_mean_size": 366.7}}}, {"quantity": "the largest rise on the whole way from the reactants to the products, any desorption included, in eV", "methods_and_checks": ["Plane-wave PAW DFT on slabs in the DFT code, with no zero-point terms. A learned potential proposed the structures, r²SCAN+rVV10 converged them, and any other method is a single point on those. This sort of step missed our check against measurements. Against a barrier that we estimated from the measured lifetime of SiH₃ on Si(001) and an assumed prefactor, with zero-point terms added and the lowest of our mechanisms, r²SCAN+rVV10 was 0.34 eV too low (36% of its size). On the same structures the error was 0.34 eV (37%) in HSE06-D3(BJ), 0.53 eV (56%) in rev-vdW-DF2, 0.40 eV (43%) in RPBE. RPBE has no dispersion term, so can put a state that dispersion binds, as it does a large adsorbed molecule, far too high. The methods' agreement is therefore also counted without it."], "members": [{"member": "Si", "note": "Its own record lists a doubt.", "r²SCAN+rVV10": 0.81, "HSE06-D3(BJ)": 0.93, "rev-vdW-DF2": 0.51, "RPBE": 0.57}, {"member": "Si₀.₅Ge₀.₅", "note": "Its own record lists a doubt.", "r²SCAN+rVV10": 0.87, "HSE06-D3(BJ)": 0.94, "rev-vdW-DF2": 0.79, "RPBE": 0.85}], "agreement": {"margin": 0.03, "all methods but RPBE": {"on_each_member's_sign": {"agree": 2, "disagree": 0}, "on_each_pair's_order": {"agree": 0, "disagree": 0, "too_close_to_tell": 1}}, "all methods": {"on_each_member's_sign": {"agree": 2, "disagree": 0}, "on_each_pair's_order": {"agree": 0, "disagree": 0, "too_close_to_tell": 1}}, "HSE06-D3(BJ) against r²SCAN+rVV10": {"on_each_member's_sign": {"agree": 2, "disagree": 0}, "on_each_pair's_order": {"agree": 0, "disagree": 0, "too_close_to_tell": 1}, "mean_difference": 0.095, "mean_absolute_difference_as_percent_of_the_mean_size": 11.3, "mean_absolute_difference_in_changes_between_members_as_percent_of_their_mean_size": 83.3}, "rev-vdW-DF2 against r²SCAN+rVV10": {"on_each_member's_sign": {"agree": 2, "disagree": 0}, "on_each_pair's_order": {"agree": 1, "disagree": 0}, "mean_difference": -0.19, "mean_absolute_difference_as_percent_of_the_mean_size": 22.6, "mean_absolute_difference_in_changes_between_members_as_percent_of_their_mean_size": 366.7}, "RPBE against r²SCAN+rVV10": {"on_each_member's_sign": {"agree": 2, "disagree": 0}, "on_each_pair's_order": {"agree": 1, "disagree": 0}, "mean_difference": -0.13, "mean_absolute_difference_as_percent_of_the_mean_size": 15.5, "mean_absolute_difference_in_changes_between_members_as_percent_of_their_mean_size": 366.7}}}, {"quantity": "the reaction energy, in eV", "methods_and_checks": ["Plane-wave PAW DFT on slabs in the DFT code, with no zero-point terms. A learned potential proposed the structures, r²SCAN+rVV10 converged them, and any other method is a single point on those. This sort of step missed our check against measurements. Against a barrier that we estimated from the measured lifetime of SiH₃ on Si(001) and an assumed prefactor, with zero-point terms added and the lowest of our mechanisms, r²SCAN+rVV10 was 0.34 eV too low (36% of its size). On the same structures the error was 0.34 eV (37%) in HSE06-D3(BJ), 0.53 eV (56%) in rev-vdW-DF2, 0.40 eV (43%) in RPBE. RPBE has no dispersion term, so can put a state that dispersion binds, as it does a large adsorbed molecule, far too high. The methods' agreement is therefore also counted without it."], "members": [{"member": "Si", "note": "Its own record lists a doubt.", "r²SCAN+rVV10": -0.74, "HSE06-D3(BJ)": -0.71, "rev-vdW-DF2": -0.94, "RPBE": -0.81}, {"member": "Si₀.₅Ge₀.₅", "note": "Its own record lists a doubt.", "r²SCAN+rVV10": -0.44, "HSE06-D3(BJ)": -0.37, "rev-vdW-DF2": -0.34, "RPBE": -0.23}], "agreement": {"margin": 0.03, "all methods but RPBE": {"on_each_member's_sign": {"agree": 2, "disagree": 0}, "on_each_pair's_order": {"agree": 1, "disagree": 0}}, "all methods": {"on_each_member's_sign": {"agree": 2, "disagree": 0}, "on_each_pair's_order": {"agree": 1, "disagree": 0}}, "HSE06-D3(BJ) against r²SCAN+rVV10": {"on_each_member's_sign": {"agree": 2, "disagree": 0}, "on_each_pair's_order": {"agree": 1, "disagree": 0}, "mean_difference": 0.05, "mean_absolute_difference_as_percent_of_the_mean_size": 8.5, "mean_absolute_difference_in_changes_between_members_as_percent_of_their_mean_size": 13.3}, "rev-vdW-DF2 against r²SCAN+rVV10": {"on_each_member's_sign": {"agree": 2, "disagree": 0}, "on_each_pair's_order": {"agree": 1, "disagree": 0}, "mean_difference": -0.05, "mean_absolute_difference_as_percent_of_the_mean_size": 25.4, "mean_absolute_difference_in_changes_between_members_as_percent_of_their_mean_size": 100.0}, "RPBE against r²SCAN+rVV10": {"on_each_member's_sign": {"agree": 2, "disagree": 0}, "on_each_pair's_order": {"agree": 1, "disagree": 0}, "mean_difference": 0.07, "mean_absolute_difference_as_percent_of_the_mean_size": 23.7, "mean_absolute_difference_in_changes_between_members_as_percent_of_their_mean_size": 93.3}}}]}